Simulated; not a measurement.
{"material": "amorphous SiO₂/largely crystalline HfO₂ with an oxide layer of 75% Yb and 25% In", "family": "dipole layers between amorphous silica and largely crystalline hafnia", "design": {"dopant": "Yb", "codopant": "In", "share": 25}, "added_cations_1e14_per_cm2": {"In": 1.81, "Yb": 5.44}, "method": "Learned potentials made this structure. NEP89 quenched the two films, and PET-MAD relaxed them, and then, with every mass set to 25 u, melted the middle of the stack at 5000 K, held it at 3200 K for 4.5 ps, cooled it to 1400 K in 9 ps and then to 100 K, and relaxed it. r²SCAN in VASP at 420 eV (PAW, Γ point, dipole correction) then relaxed it for up to 12 steps, towards 0.12 eV/Å. Atoms tagged 0 stayed where the potentials put them, and those tagged 2 moved as one body. A threshold shift is the vacuum step of a blank, which is the same stack with a layer of HfO₂, less this stack's. The learned potential is poor for open 4f shells, so it melted Lu in place of Yb, and only the DFT relaxation tells the two apart. There Yb is trivalent, with its 4f electrons held in the core, so their levels are left out of the gap. Our DFT code has no PAW file of Eu, Gd or Yb with 4f in the core, so VASP calculated these cells. The undoped ones are our DFT code's.", "check_against_measurements": "This method missed its check: for six elements, differences between mean shifts were 0.32 V off, where 0.25 was allowed and predicting no change gives 0.44. That supports a large change's direction, and not its size. The other quantities are unchecked. No measured shift was compared for In. No measured shift was compared for Yb.", "limits": "There is no silicon channel, gate metal or fixed charge, and the layer was put at the interface by hand. The potentials have no explicit long-range electrostatics. PET-MAD's energies favour large dipoles more than r²SCAN's do, so it probably exaggerates differences between layers. The slab's free faces can set its gap. The melt's height is fixed by an assumed volume for each oxide, which the added thickness mostly repeats.", "note": "This is one small glass. Its step scatters from glass to glass by 0.6 to 1.2 V, depending on the layer, so only the mean of many is a prediction. A state's shares are of its weight inside VASP's PAW spheres, and another division would give other shares.", "zero_of_the_shifts": "The blank only adds HfO₂ to HfO₂, which should shift nothing, yet its vacuum step lies 0.26 ± 0.05 V from that of the stack with no layer, for an unknown cause. So the zero of these shifts is unsure by about that much, and those from the blank were mostly more negative than the measured ones. This layer's mean shift is negative from the blank and positive from the stack with no layer, so the calculation doesn't show which way it moves a threshold.", "threshold_shift_of_all_cells_V": {"mean": -0.165, "standard_error": 0.072, "cells": 125, "mean_from_the_stack_with_no_layer": 0.103}, "r2SCAN": {"vacuum_step_hafnia_less_silica_eV": -2.31, "slab_gap_eV": 3.125, "highest_filled_state_shares": {"O": 0.92, "Si": 0.0, "Hf": 0.0, "In": 0.0, "Yb": 0.08}, "lowest_empty_state_shares": {"O": 0.31, "Si": 0.01, "Hf": 0.23, "In": 0.39, "Yb": 0.05}, "threshold_shift_V": 1.043, "largest_force_left_eV_per_angstrom": 0.177, "dopants": {"In": {"effective_coordination_number": 4.99, "oxygen_bond_angstrom": 2.159, "share_of_its_oxygens_on_Si": 0.55, "share_of_its_oxygens_on_Hf": 0.55}, "Yb": {"effective_coordination_number": 5.47, "oxygen_bond_angstrom": 2.209, "share_of_its_oxygens_on_Si": 0.39, "share_of_its_oxygens_on_Hf": 0.61}}, "Si_O_Si_bridges": 40, "oxygens_on_one_Si": 16, "O_O_bonds": 0}, "structure_from_the_learned_potentials": {"cell_angstrom": [10.5, 10.5, 29.0], "elements": "O O Si O O O O O O Si Si O Si Si Si O O O Si O O O Si O O O Si Si O O Si O O O Si O Si O O Si O O O O O Si O Si O Si Si O O Si Si Si O O O O O Si O O O O Si Si O O O O Hf O O Hf Hf O O Hf O O O Hf O O O O O O O O O Hf O O O Hf Hf O O Hf O Hf O O Hf O Hf O Hf O O O Hf O Hf Hf O O O O O Hf Hf O Hf Hf Hf Hf O O O O O O Hf O O O O Hf O O O O O In O O O O Yb O Yb Yb O O O Yb In Yb O Yb", "tags": "01111011100000101111101111100001011011100010001001100011011011101101010121122121111122211211222211222111122221212111122222112112111111221122222211111111111111111111", "positions_angstrom": [[4.499, 5.243, 8.007], [2.08, 2.743, 9.661], [6.88, 5.398, 11.7], [7.293, 7.823, 18.251], [4.347, 8.571, 11.936], [5.368, 9.921, 7.837], [8.432, 5.544, 11.209], [6.92, 9.706, 11.506], [1.956, 7.866, 11.16], [0.792, 3.009, 8.658], [7.914, 2.068, 6.383], [8.447, 5.785, 8.516], [2.76, 0.124, 5.643], [0.438, 2.083, 5.873], [8.792, 6.485, 9.911], [2.792, 8.955, 5.229], [10.36, 6.779, 10.123], [8.076, 7.94, 9.96], [1.068, 6.535, 11.134], [7.273, 8.402, 14.486], [9.393, 10.25, 10.68], [0.823, 3.657, 5.488], [3.477, 8.235, 10.673], [6.09, 1.108, 9.822], [8.929, 8.238, 12.392], [7.693, 1.637, 11.901], [2.59, 3.814, 10.756], [3.788, 9.513, 8.03], [1.086, 4.467, 7.939], [6.609, 2.054, 5.378], [2.963, 7.455, 6.06], [6.494, 4.195, 12.641], [4.731, 3.863, 5.753], [5.142, 1.14, 12.221], [4.674, 5.492, 9.603], [4.02, 1.155, 5.224], [1.43, 7.048, 14.08], [6.697, 6.785, 12.649], [5.044, 10.081, 14.369], [8.201, 5.135, 7.06], [9.337, 1.757, 5.63], [6.716, 5.608, 6.491], [0.846, 1.297, 12.708], [8.079, 3.522, 7.087], [2.84, 0.066, 7.262], [6.01, 0.874, 8.253], [6.152, 5.573, 10.258], [5.057, 2.26, 5.911], [9.622, 5.495, 6.289], [1.934, 2.241, 13.359], [6.449, 0.754, 11.346], [3.342, 8.028, 7.537], [1.396, 0.926, 5.183], [5.08, 5.308, 6.478], [4.768, 1.066, 13.795], [8.036, 7.417, 13.428], [7.493, 1.018, 7.574], [4.094, 4.209, 10.395], [2.974, 7.464, 14.234], [1.676, 6.366, 6.077], [3.97, 6.883, 9.932], [0.336, 8.978, 15.846], [10.043, 2.88, 9.642], [4.261, 6.503, 5.68], [3.474, 9.473, 9.619], [1.743, 5.179, 10.651], [0.707, 5.04, 6.427], [8.394, 9.097, 11.069], [0.707, 1.94, 7.455], [2.46, 3.352, 12.299], [5.08, 1.998, 7.524], [1.51, 8.228, 16.743], [9.032, 4.728, 22.278], [5.585, 10.316, 20.104], [5.476, 7.497, 19.903], [3.781, 2.141, 23.384], [7.281, 2.142, 23.386], [0.299, 10.012, 18.392], [5.53, 6.09, 23.759], [10.144, 4.728, 14.377], [2.1, 10.262, 20.189], [1.157, 3.014, 14.649], [9.306, 7.512, 19.586], [8.919, 9.125, 18.459], [0.277, 8.864, 22.002], [9.033, 3.285, 23.808], [3.78, 8.863, 21.999], [5.922, 1.845, 14.688], [5.817, 8.801, 16.524], [3.785, 6.142, 21.8], [0.31, 5.053, 18.116], [0.42, 8.263, 14.393], [7.275, 8.862, 22.001], [9.025, 9.976, 22.285], [7.279, 6.143, 21.8], [9.026, 0.842, 23.758], [2.113, 4.975, 20.126], [0.288, 6.156, 19.734], [5.528, 9.98, 22.288], [7.285, 3.613, 21.992], [2.03, 3.283, 23.802], [0.252, 1.124, 19.668], [7.102, 2.607, 18.03], [5.502, 3.714, 18.454], [8.938, 5.029, 20.095], [0.281, 6.144, 21.799], [5.533, 4.73, 22.277], [5.529, 0.845, 23.765], [0.277, 7.387, 23.388], [8.925, 10.287, 20.151], [3.779, 7.388, 23.388], [9.354, 3.814, 15.906], [9.025, 8.531, 23.813], [5.496, 5.004, 20.058], [7.28, 6.352, 19.669], [1.893, 7.481, 19.673], [3.744, 6.367, 19.65], [0.279, 2.14, 23.382], [2.028, 6.088, 23.755], [3.783, 3.612, 21.99], [2.029, 0.841, 23.755], [0.277, 0.893, 21.799], [3.796, 7.765, 18.044], [7.274, 1.251, 19.653], [7.275, 7.387, 23.389], [3.706, 5.184, 17.911], [10.338, 1.818, 15.701], [2.028, 9.975, 22.283], [2.173, 9.092, 18.49], [3.784, 1.221, 19.689], [3.797, 10.304, 18.215], [9.08, 2.268, 19.718], [5.53, 2.355, 19.994], [9.337, 8.737, 16.487], [3.786, 0.893, 21.801], [2.029, 8.531, 23.811], [5.491, 9.009, 18.47], [1.946, 2.229, 19.788], [7.276, 0.893, 21.802], [0.281, 3.613, 21.988], [5.526, 8.534, 23.817], [2.033, 4.727, 22.277], [9.029, 6.09, 23.757], [5.531, 3.287, 23.803], [0.238, 2.241, 17.667], [3.889, 2.578, 18.079], [0.676, 0.042, 15.709], [7.53, 2.747, 13.67], [0.761, 6.268, 12.774], [9.434, 3.449, 13.102], [8.55, 1.254, 15.079], [7.098, 5.258, 17.926], [6.886, 10.4, 15.574], [1.319, 5.828, 15.192], [2.014, 3.701, 18.277], [5.024, 8.046, 13.758], [8.681, 6.242, 14.378], [5.185, 6.399, 15.418], [7.298, 10.413, 18.029], [6.991, 6.971, 16.233], [3.303, 6.616, 16.245], [9.788, 1.695, 11.322], [3.259, 1.568, 14.021], [8.979, 3.788, 18.117]]}, "structure_after_r2SCAN": {"cell_angstrom": [10.5, 10.5, 29.0], "elements": "O O Si O O O O O O Si Si O Si Si Si O O O Si O O O Si O O O Si Si O O Si O O O Si O Si O O Si O O O O O Si O Si O Si Si O O Si Si Si O O O O O Si O O O O Si Si O O O O Hf O O Hf Hf O O Hf O O O Hf O O O O O O O O O Hf O O O Hf Hf O O Hf O Hf O O Hf O Hf O Hf O O O Hf O Hf Hf O O O O O Hf Hf O Hf Hf Hf Hf O O O O O O Hf O O O O Hf O O O O O In O O O O Yb O Yb Yb O O O Yb In Yb O Yb", "tags": "01111011100000101111101111100001011011100010001001100011011011101101010121122121111122211211222211222111122221212111122222112112111111221122222211111111111111111111", "positions_angstrom": [[4.499, 5.243, 8.007], [2.095, 2.75, 9.639], [6.844, 5.5, 11.688], [7.213, 7.978, 18.21], [4.335, 8.562, 11.897], [5.368, 9.921, 7.837], [8.395, 5.624, 11.197], [6.896, 9.767, 11.509], [1.918, 7.887, 11.181], [0.792, 3.009, 8.658], [7.914, 2.068, 6.383], [8.447, 5.785, 8.516], [2.76, 0.124, 5.643], [0.438, 2.083, 5.873], [8.774, 6.539, 9.882], [2.792, 8.955, 5.229], [10.346, 6.805, 10.102], [8.077, 8.009, 9.927], [1.032, 6.552, 11.128], [7.239, 8.529, 14.438], [9.356, 10.345, 10.68], [0.823, 3.657, 5.488], [3.43, 8.245, 10.656], [6.064, 1.135, 9.818], [8.923, 8.311, 12.358], [7.63, 1.72, 11.907], [2.571, 3.82, 10.745], [3.788, 9.513, 8.03], [1.086, 4.467, 7.939], [6.609, 2.054, 5.378], [2.963, 7.455, 6.06], [6.448, 4.314, 12.651], [4.731, 3.863, 5.753], [5.076, 1.189, 12.204], [4.635, 5.521, 9.594], [4.02, 1.155, 5.224], [1.382, 7.157, 14.048], [6.677, 6.888, 12.632], [4.972, 10.147, 14.333], [8.201, 5.135, 7.06], [9.337, 1.757, 5.63], [6.716, 5.608, 6.491], [0.677, 1.383, 12.963], [8.079, 3.522, 7.087], [2.84, 0.066, 7.262], [6.01, 0.874, 8.253], [6.102, 5.669, 10.259], [5.057, 2.26, 5.911], [9.622, 5.495, 6.289], [1.875, 2.327, 13.426], [6.404, 0.81, 11.347], [3.342, 8.028, 7.537], [1.396, 0.926, 5.183], [5.08, 5.308, 6.478], [4.694, 1.134, 13.778], [8.01, 7.529, 13.404], [7.493, 1.018, 7.574], [4.074, 4.249, 10.42], [2.934, 7.554, 14.182], [1.676, 6.366, 6.077], [3.868, 6.883, 9.902], [0.243, 9.093, 15.785], [10.057, 2.902, 9.669], [4.261, 6.503, 5.68], [3.438, 9.487, 9.612], [1.694, 5.173, 10.698], [0.707, 5.04, 6.427], [8.369, 9.17, 11.043], [0.707, 1.94, 7.455], [2.425, 3.298, 12.265], [5.08, 1.998, 7.524], [1.412, 8.371, 16.693], [8.945, 4.906, 22.155], [5.513, 10.467, 19.999], [5.381, 7.632, 19.805], [3.694, 2.319, 23.261], [7.194, 2.32, 23.263], [0.209, 10.139, 18.322], [5.443, 6.268, 23.636], [10.107, 4.861, 14.346], [2.016, 10.42, 20.081], [1.172, 3.216, 14.678], [9.25, 7.652, 19.47], [8.832, 9.264, 18.374], [0.19, 9.042, 21.879], [8.946, 3.464, 23.685], [3.693, 9.042, 21.876], [5.842, 1.919, 14.664], [5.755, 8.89, 16.459], [3.698, 6.32, 21.677], [0.219, 5.181, 18.027], [0.374, 8.384, 14.332], [7.188, 9.04, 21.878], [8.938, 10.154, 22.162], [7.192, 6.322, 21.677], [8.939, 1.02, 23.635], [2.026, 5.122, 20.017], [0.211, 6.308, 19.622], [5.441, 10.158, 22.166], [7.198, 3.792, 21.869], [1.943, 3.461, 23.679], [0.166, 1.273, 19.538], [7.011, 2.753, 17.946], [5.417, 3.848, 18.375], [8.86, 5.183, 19.999], [0.194, 6.322, 21.676], [5.446, 4.908, 22.154], [5.442, 1.023, 23.642], [0.19, 7.565, 23.266], [8.824, 10.434, 20.049], [3.692, 7.566, 23.265], [9.271, 3.926, 15.838], [8.938, 8.71, 23.69], [5.423, 5.151, 19.962], [7.205, 6.494, 19.576], [1.815, 7.623, 19.578], [3.655, 6.509, 19.554], [0.192, 2.318, 23.259], [1.941, 6.266, 23.632], [3.696, 3.79, 21.867], [1.942, 1.019, 23.632], [0.19, 1.071, 21.676], [3.708, 7.899, 17.964], [7.183, 1.392, 19.539], [7.188, 7.566, 23.266], [3.644, 5.304, 17.838], [10.268, 1.948, 15.55], [1.941, 10.153, 22.16], [2.083, 9.229, 18.398], [3.694, 1.364, 19.574], [3.713, 10.429, 18.134], [8.991, 2.4, 19.609], [5.439, 2.5, 19.894], [9.245, 8.82, 16.427], [3.7, 1.071, 21.678], [1.942, 8.709, 23.688], [5.399, 9.132, 18.38], [1.856, 2.371, 19.661], [7.189, 1.072, 21.679], [0.194, 3.791, 21.865], [5.439, 8.713, 23.694], [1.946, 4.905, 22.154], [8.942, 6.268, 23.634], [5.444, 3.466, 23.68], [0.15, 2.362, 17.549], [3.812, 2.709, 17.987], [0.539, 0.166, 15.675], [7.46, 2.86, 13.668], [0.7, 6.321, 12.775], [9.414, 3.53, 13.119], [8.464, 1.368, 15.028], [7.04, 5.4, 17.847], [6.817, 10.498, 15.514], [1.251, 5.967, 15.194], [1.919, 3.825, 18.144], [5.003, 8.115, 13.728], [8.646, 6.367, 14.378], [5.192, 6.475, 15.392], [7.221, 10.554, 17.924], [6.987, 7.093, 16.197], [3.285, 6.703, 16.174], [9.742, 1.77, 11.378], [3.189, 1.619, 14.066], [8.903, 3.913, 18.02]]}, "run_times": ["melt and quench of 2 cells with the learned potential PET-MAD, 64 runs (164 atoms): 4,088 to 6,541 s each on 4 vCPUs (AMD EPYC).", "r²SCAN relaxation in VASP, 127 runs (164 atoms): 902 to 9,894 s each on 16 vCPUs (AMD EPYC, Intel Xeon).", "HSE06 single point in VASP, 4 runs (164 atoms): 1,234 to 2,274 s each on 16 vCPUs (AMD EPYC).", "r²SCAN relaxation in VASP, with no result as it passed its time limit: 24,004 s on 16 vCPUs (AMD EPYC)."]}